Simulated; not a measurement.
{"property": "adsorption energy beyond DFT", "adsorbate": "SiH3(NMe2)", "adsorbate_name": "(dimethylamino)silane", "adsorbate_formula": "C2H9NSi", "surface": "bare TiN(100)", "series": ["Adsorption of the dimethylaminosilanes on bare TiN(100), changing the number of amino groups", "Adsorption of the monoaminosilanes on bare TiN(100), changing the amino group", "Adsorption of SiH3(NMe2) on the bare (100) faces of cubic nitrides and carbides, changing the compound", "Adsorption of SiH3(NMe2) on the metals, nitrides and oxides that meet in selective deposition, changing the surface"], "definition": "The energy of the slab with one adsorbate, less those of the relaxed clean slab and the free adsorbate, so that a negative one means binding. It has no zero-point, thermal or spin–orbit term.", "slab": "The slab was cut from the bulk crystal, with 4 atomic layers. The lowest 2 are held at the bulk's places. Its cell has 52 Ti and 52 N, and one adsorbate on one side, which is 0.86 per nm².", "structures": "A value beyond DFT is from single points on r²SCAN+rVV10's lattice and structures, and not at its own minimum. The structure with the adsorbate is the lowest found in which it stays whole, from poses that learned potentials proposed. Its Si is bonded to 1 N of the surface; 2 of its H are each bonded to 1 Ti of the surface; its N is bonded to 1 Ti of the surface.", "methods": {"RPA": "Exact exchange and the RPA's correlation on PBEsol's orbitals, with PAW, cutoffs of 570 eV for the orbitals and 200 eV for the response, and the DFT code's own corrections for that cutoff and for the mesh. It takes the whole slab, without spin, in a cell 24 Å high, with a shifted 2×2 mesh, and the free adsorbate in a box. The slab has Fermi–Dirac smearing of 0.1 eV.", "the functionals": "Plane-wave PAW DFT, with a dipole correction and Gaussian smearing of 0.2 eV, extrapolated to none. r²SCAN+rVV10 relaxed the slabs at a cutoff of 570 eV with a shifted 2×2 mesh, and their energies are single points with a Γ-centred 3×3 mesh. rev-vdW-DF2 and vdW-DF2 each relaxed the lowest structure and its references again, with no search of its own (so a looser form may be lower in it) and with the slab scaled to its own lattice, at 510 eV (570 for vdW-DF2). The free adsorbate is in a box, at Γ with 0.01 eV of smearing, relaxed from a conformer that the learned potential OrbMol chose. The DFT code's cutoffs are the middle of a smooth edge, and its single points have its search for lower electronic states. The slab's runs have no spin."}, "known_errors": {"beyond DFT": "This sort of face and adsorbate is unchecked against measurements. In tests of convergence alone, a finer mesh or a higher response cutoff moved the RPA by 0.01 eV (1%) on average.", "the functionals": "Against 5 measured energies of small molecules on RuO₂, IrO₂ and TiN, r²SCAN+rVV10 failed our check. It missed them by 0.47 eV on average (41% of their mean), mostly binding too strongly. The other methods' errors in the energies were 31% in rev-vdW-DF2, 17% in vdW-DF2 and 36% in RPBE. None of those adsorbates had Si. Against the RPA on its own structures, on Cu, Ru, Mo and TiN, r²SCAN+rVV10 bound molecules more strongly by 0.42 eV on average (44%, in 38 cases), and atoms and radicals by 0.45 eV (12%, in 17). rev-vdW-DF2 did so by 21% and 13%. In 70 random cases, two searches that were at least as thorough as this one differed by over 0.05 eV in five (by up to 1.2 eV, or about 50%), and in a sixth only one of them found a minimum with the molecule whole. So a lower structure is missed in a few per cent or more. In 25 cases, 1.3 to 2 times the area moved the energy by 0.02 eV on average (1%), and 0.19 at most. On ten metallic faces two more held layers moved CO's and O's energies by 0.06 eV on average (2%), and by 0.13 at most. "}, "adsorption_energy_eV": {"RPA": -1.47, "r²SCAN+rVV10": -1.83, "rev-vdW-DF2": -1.51, "vdW-DF2": -0.89}, "agreement": "All the methods agree on the sign.", "structure": {"about": "In Å, from the slab's nearest atom, with z along the outward normal.", "cell_ang": [[10.77, 0.0, 0.0], [0.0, 10.77, 0.0], [0.0, 0.0, 27.0]], "adsorbate": ["Si -0.05 -0.01 1.75", "H 1.31 0.26 2.37", "H -0.36 1.58 1.82", "H 0.26 -1.60 1.82", "C -2.51 0.71 2.98", "N -1.73 -0.34 2.33", "C -2.05 -1.62 2.98", "H -2.31 0.74 4.06", "H -3.58 0.51 2.84", "H -2.29 1.68 2.54", "H -1.86 -1.57 4.06", "H -3.12 -1.83 2.84", "H -1.48 -2.43 2.54"], "nearest_atoms_of_the_slab": ["N 0.00 0.00 0.00", "Ti -0.44 2.16 -0.08", "Ti 0.40 -2.17 -0.08", "Ti -2.21 -0.43 -0.08", "N -1.69 -2.50 -0.02", "N -2.52 1.66 -0.03", "Ti 2.17 0.43 -0.13", "N 1.66 2.49 0.00", "N 2.48 -1.66 0.00", "N -4.17 -0.84 0.03", "N -0.85 4.15 0.02", "N 0.82 -4.16 0.02", "Ti -4.60 1.25 -0.15", "Ti -3.74 -2.92 -0.15", "Ti -2.93 3.73 -0.15", "Ti -1.26 -4.59 -0.15", "N 4.14 0.83 0.02", "Ti -0.02 0.00 -2.13"]}, "run_times": ["the RPA on PBEsol's orbitals, in the DFT code, 2 runs (104 to 117 atoms): 251 to 265 s each on one H200.", "the RPA on PBEsol's orbitals, for the free adsorbate, in the DFT code (13 atoms): 30 s on one H200."]}